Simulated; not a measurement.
{"formula": "Cd2Mn3O8", "space_group": "C2/m", "property": "surface energy and band edges", "of": {"face": "(0 0 1)", "terminations": ["Cd, with 2 O at 0.23 Å beneath it as cut", "O, with O at 0.23 Å and 2 Mn at 0.46 Å beneath it as cut"]}, "method": {"name": "r²SCAN+U (U = 1.7 eV on Mn) on a slab, with HSE06 for the band edges that are marked so", "program": "dft", "known_error": "Magnets with a gap are untested, and on ten faces of other crystals ionisation energies were on average 0.8 eV too low in r²SCAN and 0.4 eV off in HSE06, and up to 1.7 and 1.1 too low. No slab in those tests had a U."}, "notes": ["The slab was started in the crystal's magnetic order, and no other was tried at the face.", "The band edges are the crystal's own, and leave out the face's states in the gap, which either side may hold.", "The moments are sizes, for each element's outermost atoms, however deep those lie. Each is within a sphere whose radius is about 0.4 of its atom's shortest bond, so a change in that bond at the face changes the value by that alone.", "The cut breaks 9.6 Mn–O (1.89 to 1.92 Å) and 6.4 Cd–O (2.21 to 2.40 Å) bonds per nm², for the two new faces together.", "The slab's two sides differ, so its energy and stress are their means, and any pair of numbers is in the order of the terminations.", "With a U, the d or f electrons at a face may have several states, and no other was sought.", "The slab is bare and stoichiometric. A learned potential (PET-OMat) chose its cut and starting positions, from which r²SCAN+U relaxed it, with its middle held. A reconstruction may have been missed.", "The remaining notes are on the crystal's structure and ground state.", "In our tests on oxides, the gap in r²SCAN with a U missed measured ones by 0.5 eV on average, and was about as often too wide as too narrow.", "r²SCAN+U can choose the wrong magnetic order, or give one to a crystal that really has none."], "caution": "The crystal's structure or ground state is in some doubt; see the notes after the results.", "structure": {"cell": {"a": 10.789, "b": 5.817, "c": 4.944, "beta": 109.08}, "sites": [["Cd", "4i", 0.2789, 0, 0.8394], ["Mn", "2a", 0, 0, 0], ["Mn", "4h", 0, 0.2585, 0.5], ["O", "4i", 0.0973, 0, 0.4013], ["O", "4i", 0.3966, 0, 0.5483], ["O", "8j", 0.1027, 0.2225, 0.8891]], "relaxed_in": "r²SCAN+U (U = 1.7 eV on Mn)", "starting_structure": "a measured one from the Crystallography Open Database", "slab": {"atoms": 65, "thickness_A": 23.4, "surface_cell": {"a": 5.82, "b": 6.13, "gamma": 118.3}}}, "values": {"mean_surface_energy_J_per_m2": 1.36, "ionisation_energy_eV": [5.92, 6.91], "electron_affinity_eV": [4.13, 5.11], "ionisation_energy_hse06_eV": [6.67, 7.75], "electron_affinity_hse06_eV": [3.66, 4.74], "filled_surface_states_above_valence_top_eV": 0.57, "empty_surface_states_below_conduction_bottom_eV": 0.35, "mean_tensile_surface_stress_averaged_over_directions_N_per_m": 0.2, "outer_atoms_move_out_from_slab_middle_A": [{"Cd": -0.33}, {"O": -0.06}], "moment_within_spheres_of_topmost_atoms_μB": [{"Mn": 2.52}, {"Mn": 2.63}], "their_moment_within_spheres_in_the_crystal_μB": [{"Mn": 2.67}, {"Mn": 2.6}]}, "ground_state": {"method": "r²SCAN+U", "program": "dft", "energy_above_hull_meV_per_atom": 0, "magnetic_order": "ferromagnetic", "kind_of_order_is_decided_in_this_method": false}, "notes_on_the_results": {"notes": ["The remaining notes are on the crystal's structure and ground state.", "The magnetic order is undecided, since the lowest states are too close to rank with confidence.", "The gap depends on the order: in r²SCAN+U and on the same k-points, another state, with opposed spins and no net moment, has a gap that is 0.27 eV wider."]}, "run_times": {"this_property": ["The learned potential PET-OMat, first guess at the structure, which DFT may not use (13 atoms): 9 s on 4 vCPUs (AMD EPYC).", "The learned potential PET-OMat, screening and relaxations of candidate slabs, 4 runs: from 83 s (at most 96 atoms, 1 face) to 5.7 min (at most 96 atoms, 15 faces) on 16 vCPUs, summing to 10 min.", "r²SCAN+U relaxation in a fixed cell (39 atoms, 12 k-points, spin-polarised, cell with vacuum, 4 steps): 52 s on 4 vCPUs (AMD EPYC 9R45).", "r²SCAN+U single point, 2 runs (spin-polarised): 23 s (13 atoms, 100 k-points) and 55 s (39 atoms, 20 k-points, cell with vacuum) on 4 vCPUs.", "r²SCAN+U relaxation in a fixed cell, 5 runs (spin-polarised, cell with vacuum): from 23 s (52 atoms, 12 k-points, 2 steps) to 1.7 min (65 atoms, 16 k-points, 5 steps) on 16 vCPUs, summing to 4.5 min.", "r²SCAN+U single point, 10 runs (spin-polarised): from 8 s (13 atoms, 200 k-points) to 65 s (52 atoms, 20 k-points, cell with vacuum) on 16 vCPUs, summing to 5.8 min.", "r²SCAN+U single point, 2 runs (13 atoms, spin-polarised): 30 s (96 k-points) and 41 s (100 k-points) on 4 vCPUs (Intel Xeon).", "r²SCAN+U single point with band energies, 3 runs (spin-polarised, cell with vacuum): from 71 s (52 atoms, 20 k-points, bands at 29 k-points) to 2.2 min (65 atoms, 25 k-points, bands at 26 k-points) on 16 vCPUs (AMD EPYC), summing to 5.0 min.", "r²SCAN+U single point with band energies (13 atoms, 48 k-points, bands at 1 k-point, spin-polarised): 20 s on 4 vCPUs (Intel Xeon).", "HSE06 single point with band energies (13 atoms, 48 k-points, bands at 5 k-points, spin-polarised): 35 s on 16 vCPUs (AMD EPYC).", "HSE06 single point, 3 runs (39 atoms, spin-polarised, cell with vacuum): from 94 s (6 k-points) to 3.2 min (9 k-points) on 16 vCPUs (AMD EPYC), summing to 6.9 min.", "Together these used 9.1 vCPU-hours.", "These runs were for 3 cuts of its faces together."]}}